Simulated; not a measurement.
{"formula": "NdAsS", "space_group": "Pnma", "property": "optical response and colour of a metal", "method": {"name": "r²SCAN", "program": "our DFT code", "known_error": "In our tests on 21 metals, its reflectance near 633 nm missed the measured one by 4 percentage points in the median, but by 19 to 28 in copper, TiN and AuAl₂, and in an earlier test by 38 in VN."}, "notes": ["The spectrum is that of independent particles, without local fields or spin–orbit coupling. The free electrons' damping isn't calculated, but taken as 0.1 eV. The transitions between bands are smeared by 0.1 eV, and their lifetimes, which would smooth peaks and dips, are left out.", "A reflectance is a flat surface's at normal incidence, and the colour is that of its mirror reflection in daylight. They and ε are means over polarisations. The film is free-standing and has that mean ε, and the sunlight is AM1.5G. The sphere is far smaller than the wavelength, and a value for a range is a mean over photon energy.", "The 4f electrons of Nd are held in the core, so every transition from or to them is missing.", "The remaining notes are on the crystal's structure and ground state.", "Nd is calculated as trivalent, with its 4f electrons held in the core, so their moment and levels are left out. Its PAW file is pslibrary's, regenerated with an added f projector that was set by agreement with VASP."], "caution": "Some of these results are doubtful; see the notes after them.", "values": {"unscreened_plasma_energy_of_free_electrons_eV": null, "polarisation_of_plasmon_and_onset": "none, as they are those of the mean ε", "lowest_plasmon_eV": null, "interband_onset_eV": null, "reflectance_percent": {"450 nm": 37, "550 nm": 43, "633 nm": 41, "650 nm": 40}, "permittivity_at_633_nm": {"ε1": 11, "ε2": 13}, "interband_ε2": {"0.5 eV": 14, "0.75 eV": 13, "1 eV": 15, "1.25 eV": 13, "1.5 eV": 12, "2 eV": 13, "3 eV": 8.8, "5 eV": 10}, "colour_CIELAB": {"L*": 71, "a*": -3, "b*": 5, "C*": 6}, "sunlight_absorbed_by_an_opaque_piece_percent": 59, "daylight_through_a_10_nm_film_percent": 32, "width_of_hyperbolic_range_eV": 0.0, "absorption_of_a_small_sphere_in_water_um2_per_um3": {"400 to 700 nm": 12, "700 to 1350 nm": 3.7}, "mean_interband_ε2_from_800_to_2500_nm": 13}, "structure": {"cell": {"a": 17.553, "b": 3.91, "c": 3.979}, "sites": [["Nd", "4c", 0.1454, 0.25, 0.2312], ["As", "4c", 0.0018, 0.25, 0.7067], ["S", "4c", 0.3132, 0.25, 0.2339]], "relaxed_in": "r²SCAN", "starting_structure": "a calculated one from the Materials Project"}, "ground_state": {"method": "r²SCAN", "program": "our DFT code", "energy_above_hull_meV_per_atom": 0, "magnetic_order_without_4f_moments": "none"}, "notes_on_the_results": {"notes": ["In this method it is a semimetal, whose few free carriers depend on how the Fermi level is smeared. Their plasma energy comes out about 0.5 eV (0.1 along a, 0.8 along b and 0.4 along c), which is too rough to count as a value, and the plasmon gets none either.", "Up to 8 eV, the mean ε₂ of the transitions between bands has local peaks of 15 at 2.2 eV and 11 at 5.3 eV. It is already over 1 at 0.3 eV, the lowest energy that is looked at, so no onset is given.", "At 633 nm, by axis, ε is 9.3 + 3.9i along a, 4.3 + 16i along b and 18 + 18i along c. Depending on the polarisation, it reflects 28% along a, 46% along b and 48% along c, a contrast of 20 points.", "The absorption of a small sphere of it in water has no strong, clear peak between 0.5 and 5 eV, but rises to 34 μm² per μm³ by 5 eV. The sphere's plasmon needs ε₁ near −3.5 and a small ε₂.", "From 5.87 eV to 6.45 eV, ε₁ is negative for one polarisation and positive for another, and that is the widest of several such stretches. But to count as hyperbolic it has to be larger in size than ε₂ in both, and no such range is 0.05 eV wide. Within that stretch it comes nearest at 6.16 eV, where ε is 0.73 + 8.5i along a, −1.9 + 10i along b and −1.4 + 10i along c.", "The remaining notes are on the crystal's structure and ground state.", "The ground state's bands, in r²SCAN, touch or overlap only slightly, and that functional can close a real gap."]}, "run_times": {"this_property": ["Our DFT code, r²SCAN single point with independent-particle optics (12 atoms, 140 k-points, 97 empty bands): 41 min on 4 vCPUs (AMD EPYC)."]}}